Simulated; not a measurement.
{"formula": "MgAl2Se4", "space_group": "R-3m", "property": "dielectric response", "method": {"name": "r²SCAN perturbation theory for the field, and r²SCAN+rVV10 finite displacements for the vibrations, at 0 K", "program": "dft", "known_error": "In our tests against measurements, in r²SCAN, electronic permittivities of main-group and closed-shell compounds were typically 4% too high (65 crystals), and static ones under 20 were 4% off (85, mostly measured at room temperature)."}, "notes": ["The indices and the reflectance, at normal incidence, hold well below the gap and above the vibrations, and the polarisability is by Clausius and Mossotti's relation. A single permittivity is a mean over directions, and the single index and the reflectance follow from the mean electronic permittivity. The principal indices are listed lowest first, and the birefringence is their spread.", "Tensors have x along a and y in the plane of a and b, and a Born tensor is that of the atom at its site's listed position, with a row for each direction of the field. An element's sites are numbered in the structure's order.", "The listed frequencies are harmonic, at Γ and transverse, with each degenerate set given once. Stability away from Γ wasn't calculated.", "The remaining notes are on the crystal's structure and ground state.", "The gap in r²SCAN+rVV10 is typically 20 to 30% too narrow, by our tests."], "caution": "The crystal's structure or ground state is in some doubt; see the notes after the results.", "values": {"static_permittivity": 8.16, "electronic_permittivity": 5.24, "ionic_permittivity": 2.91, "refractive_index": 2.29, "principal_refractive_indices": [2.252, 2.309, 2.309], "birefringence": 0.057, "reflectance_below_the_gap": 0.154, "electronic_polarisability_Å3_per_formula_unit": 23.5, "static_permittivity_tensor": [[9.03, 0, 0], [0, 9.03, 0], [0, 0, 6.42]], "electronic_permittivity_tensor": [[5.33, 0, 0], [0, 5.33, 0], [0, 0, 5.07]], "born_charges_e": [{"site": "Mg", "mean": 2.18, "tensor": [[2.31, 0, 0], [0, 2.31, 0], [0, 0, 1.93]]}, {"site": "Al", "mean": 2.41, "tensor": [[2.55, 0, 0], [0, 2.55, 0], [0, 0, 2.14]]}, {"site": "Se1", "mean": -1.74, "tensor": [[-2.15, 0, 0], [0, -2.15, 0], [0, 0, -0.93]]}, {"site": "Se2", "mean": -1.76, "tensor": [[-1.55, 0, 0], [0, -1.55, 0], [0, 0, -2.18]]}], "infrared_active_frequencies_cm-1": [50, 172, 253, 284, 308, 453], "permittivity_that_each_adds": [0.24, 0.03, 0.54, 1.69, 0.22, 0.19], "other_optical_frequencies_cm-1": [42, 94, 106, 207, 284, 480], "highest_polar_longitudinal_frequency_cm-1": 481}, "structure": {"cell": {"a": 3.875, "c": 38.693}, "sites": [["Mg", "3a", 0, 0, 0], ["Al", "6c", 0, 0, 0.2372], ["Se", "6c", 0, 0, 0.1234], ["Se", "6c", 0, 0, 0.2962]], "relaxed_in": "r²SCAN+rVV10", "starting_structure": "a calculated one from the Materials Project"}, "ground_state": {"method": "r²SCAN+rVV10", "program": "dft", "energy_above_hull_meV_per_atom": 23, "magnetic_order": "none"}, "notes_on_the_results": {"notes": ["Of the 2.91 that the ions add to the mean permittivity, 1.69 comes from the vibration at 284 cm⁻¹ (kinetic energy 74% Al and 24% Se), 0.54 from that at 253 cm⁻¹ (84% Mg and 15% Se) and 0.24 from that at 50 cm⁻¹ (80% Se and 11% Al). The polar vibrations' mean frequency, weighted by what each adds and taken over inverse squares, is 150 cm⁻¹.", "The lowest optical vibration's kinetic energy is 76% Se and 24% Al, and the highest one's 83% Al and 17% Se.", "The structure's symmetry forbids piezoelectricity.", "The remaining notes are on the crystal's structure and ground state.", "The crystal lies 23 meV per atom above another structure of this formula, one built by analogy with a form of ZnAl₂Se₄, in space group I-4."]}, "run_times": {"this_property": ["r²SCAN+rVV10 finite-difference Γ-point phonons with their ground state (7 atoms, 98 k-points): 21 s on 16 vCPUs (AMD EPYC).", "r²SCAN DFPT permittivity and Born charges with their ground state (7 atoms, 98 k-points, 392-point k-mesh for the density and further k-points of its own for the field's response): 73 s on 4 vCPUs (AMD EPYC).", "Together these used 10 vCPU-minutes."]}}